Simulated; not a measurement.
{"formula": "Cu2GaF6", "space_group": "Pnnm", "property": "magnetic ordering temperature, exchange couplings and magnons", "method": {"name": "r²SCAN+U (U = 3 eV on Cu) fit to collinear orders' energies, with a classical Monte Carlo", "program": "The DFT code and UppASD 6.0.2", "known_error": "Our tests had too few crystals with such spins to give its error."}, "notes": ["These values belong to the calculated collinear order, which may well not be the real one, and another order would have others.", "The couplings are from the energies of collinear orders, with the relaxed crystal held. 21 runs were made, in cells of up to 36 atoms. The k-meshes have 90 to 180 points.", "The Curie–Weiss temperature is much rougher than an ordering temperature, and can have the wrong sign where couplings compete.", "With the same couplings, quantum spins S would have mean-field and Curie–Weiss temperatures (S + 1)/S times as large as these classical ones.", "With a U the couplings and magnons may still be too strong. Classical spins order too low, which can hide that in the temperature.", "The remaining notes are on the crystal's structure and ground state.", "In our tests on five chlorides and bromides, the gap in r²SCAN with a U was up to 1.5 eV too narrow. We have tested no fluoride, whose gap may be several eV too narrow.", "r²SCAN+U can choose the wrong magnetic order, or give one to a crystal that really has none."], "caution": "Some of these results are doubtful; see the notes after them.", "values": {"curie_temperature_K": null}, "structure": {"cell": {"a": 4.839, "b": 5.441, "c": 8.585}, "sites": [["Cu", "4e", 0, 0, 0.1897], ["Ga", "2c", 0, 0.5, 0], ["F", "4g", 0.1773, 0.1851, 0], ["F", "8h", 0.2318, 0.6322, 0.1561]], "relaxed_in": "r²SCAN+U (U = 3 eV on Cu)", "starting_structure": "a calculated one from the Alexandria database"}, "ground_state": {"method": "r²SCAN+U", "program": "dft", "energy_above_hull_meV_per_atom": 77, "magnetic_order": "ferromagnetic", "kind_of_order_is_decided_in_this_method": false}, "notes_on_the_results": {"notes": ["Without a U, this fit gave KCuF₃ five times its measured temperature, so with spins on Cu none of the figures below is given as a value.", "They are fitted to E = −Σ J e·e over pairs of unit vectors, so a positive J favours parallel spins. There are 7 couplings, out to 5.6 Å, which take in those of longer bonds. Of the couplings, 5 are too small to tell from none, and taken as none. The fit misses the energies by 1.5 meV per spin, where those energies span 41 meV per spin. So large a misfit could hide weak couplings that matter, so the results are rough. The spins are Cu 0.5 μB, by the orders' net moments. In this method it is a metal, whose couplings can reach much further than these cells show, so the fit is rougher than an insulator's.", "The chief couplings in meV, each with the first atom's number of such neighbours: Cu–Cu +32.4 (1 at 3.26 Å), +5.4 (1 at 5.33 Å).", "All of one atom's couplings add up to: Cu +37.9 meV.", "In the model this order is stable against every small turn, so no spiral, canting or other order lies lower.", "In a classical Monte Carlo (UppASD) it orders at 2.9 K, against 147 K in mean field. Its couplings of over a twentieth of the strongest join the spins only into chains. The Monte Carlo's figure then rests on what little holds the order together, and on the shape of the sample that was simulated, so it isn't given as a value. Whether and where the real crystal orders would also depend on quantum fluctuations and on the anisotropy, which is left out. The Curie–Weiss temperature is +147 K.", "Magnons, by UppASD's linear spin-wave theory without anisotropy: their band is 303 meV wide, and some spins twist almost freely, at least in one direction, so no stiffness is given for the long waves. The higher magnons would be broadened by the electrons' spin flips. The model holds these small moments at a fixed size, so its magnons may be far off.", "The remaining notes are on the crystal's structure and ground state.", "The lowest calculated mixture of competing phases rests on the fitted energy of Cu, with which that metal's compounds are usually off by 0.1 eV for each of its atoms, and seldom by over 0.3. Alloys and other metal-rich compounds of Cu are left out in r²SCAN+U, and one of them might lower the mixture.", "The magnetic order is undecided, since the lowest states are too close to rank with confidence."]}, "run_times": {"this_property": ["r²SCAN+U single point, 21 runs (spin-polarised): from 14 s (18 atoms, 180 k-points) to 38 s (36 atoms, 96 k-points) on 16 vCPUs (AMD EPYC), summing to 9.6 min.", "UppASD, classical Heisenberg Monte Carlo temperature scan with the model's ground state and spin waves (4 spins and 4 couplings per cell, supercells of some thousands of spins): 22 s on 16 vCPUs (AMD EPYC).", "Together these used 2.7 vCPU-hours."]}}